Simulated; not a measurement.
{"formula": "Hf2Co2Ni5", "space_group": "C2/m", "property": "magnetic ground state among collinear orders", "method": {"name": "r²SCAN", "program": "dft", "known_error": "On metals of V to Ni other than oxides and halides in our tests, it told rightly whether a magnet has a net moment or is an antiferromagnet in 82 of 96, made strong magnets' net moments 14% too large on average, and gave moments to 13 of 22 that have no magnetic order. Its competing phases and elements may have used any of our builds. Put on one zero, their energies agreed within 0.13 meV per atom in nine of ten, but about one magnetic run in fifty ended in another state."}, "notes": ["The moments are spins alone, and a site's is that within a sphere whose radius is about 0.4 of its atom's shortest bond.", "A label such as Ni1 counts that element's sites, in the structure's order.", "The values with spin–orbit coupling rest on a further run, with no atom moved and the spins started along c. All the others leave it out.", "r²SCAN puts the magnetic metals Cr, Fe and Co too low in energy beside many of their compounds, so one that has been made can seem unstable, most of all where that element is among its competing phases.", "Plain r²SCAN's moments in the antiferromagnetic metals that we tested were about right where the measured ones are large, but 1 to 2 μB too high where those are about 2 μB or less. Plain r²SCAN also gives moments, small or large, to many metals that have no magnetic order."], "caution": "Some of these results are doubtful; see the notes after them.", "values": {"magnetic_order": "antiferromagnetic", "kind_of_order_is_decided_in_this_method": false, "net_moment_μB_per_formula_unit": 0.0, "site_moments_μB": {"Hf": [0.1, -0.1], "Co": [1.62, -1.62], "Ni1": [0.55, -0.55], "Ni2": [0.12, -0.12]}, "with_spin_orbit": {"sizes_of_spin_moments_μB": {"Co": 1.61, "Ni": {"from": 0.12, "to": 0.54}}}, "without_it_on_the_same_k_points": {"sizes_of_spin_moments_μB": {"Co": 1.61, "Ni": {"from": 0.12, "to": 0.55}}}, "list_of_orders": [{"order": "the ground state's order (spins opposed in none of the Co–Co pairs at 2.29 Å, none at 4.09 Å and all at 6.04 Å)", "energy_meV_per_magnetic_atom": -1.5}, {"order": "parallel spins", "energy_meV_per_magnetic_atom": 0}, {"order": "spins opposed in none of the Co–Co pairs at 2.29 Å, half at 4.09 Å and all at 6.04 Å", "energy_meV_per_magnetic_atom": 12.6}, {"order": "spins opposed in none of the Co–Co pairs at 2.29 Å, all at 4.09 Å and all at 6.04 Å", "energy_meV_per_magnetic_atom": 18.7}, {"order": "spins opposed in all of the Co–Co pairs at 2.29 Å, none at 4.09 Å and all at 6.04 Å", "energy_meV_per_magnetic_atom": 116}]}, "structure": {"cell": {"a": 4.6, "b": 8.156, "c": 6.283, "beta": 106.4}, "sites": [["Hf", "4i", 0.3911, 0, 0.7295], ["Co", "4e", 0.25, 0.25, 0], ["Ni", "2a", 0, 0, 0], ["Ni", "8j", 0.1339, 0.1645, 0.3462]], "relaxed_in": "r²SCAN", "starting_structure": "a calculated one, made by putting other elements into a structure from the Materials Project or the Crystallography Open Database and relaxing it with the learned potential PET-OMat"}, "ground_state": {"method": "r²SCAN", "program": "dft", "energy_above_hull_meV_per_atom": 43}, "notes_on_the_results": {"notes": ["By their coarse meshes of k-points, the list's energies can be several meV off.", "The magnetic order is undecided, since the lowest states are too close to rank with confidence. One of them has a net moment of 3.7 μB per formula unit, and the values are for another. Spins are parallel out to 4.68 Å, and opposed in all of the Co–Co pairs at 6.05 Å and in none of the Co–Ni1 pairs at 6.10 Å. The spins form alternating (001) layers, 6.0 Å apart.", "This is the lowest state found from 12 collinear starts. The list's distances and energies, per magnetic atom, are from rougher runs with fewer k-points, on the structure relaxed from parallel spins. With the two compared states relaxed and with the full k-points, this state lies 2.2 meV per magnetic atom below parallel spins. The list leaves out further states, from +19.0 up. The atoms that count as magnetic here are all of the Co and 1/5 of the Ni."]}}